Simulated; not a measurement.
{"material": "amorphous SiO₂/largely crystalline HfO₂ with an oxide layer of 50% Dy and 50% Zr, at 10.9×10¹⁴ cations/cm²", "family": "thinner and thicker dipole layers between amorphous silica and largely crystalline hafnia", "design": {"dopant": "Dy", "codopant": "Zr", "share": 50, "cations": 12}, "added_cations_1e14_per_cm2": {"Dy": 5.44, "Zr": 5.44}, "method": "Learned potentials made this structure. NEP89 quenched the two films, and PET-MAD relaxed them, and then, with every mass set to 25 u, melted the middle of the stack at 5000 K, held it at 3200 K for 4.5 ps, cooled it to 1400 K in 9 ps and then to 100 K, and relaxed it. r²SCAN in our DFT code at 500 eV (PAW, Γ point, dipole correction) then relaxed it for up to 12 steps, towards 0.12 eV/Å. Atoms tagged 0 stayed where the potentials put them, and those tagged 2 moved as one body. The undoped stacks' and crystalline oxides' values were calculated beforehand in our DFT code, with the same PAW files. A threshold shift is the vacuum step of a blank, which is the same stack with a layer of HfO₂, less this stack's. The learned potential is poor for open 4f shells, so it melted Y in place of Dy, and only the DFT relaxation tells the two apart. There Dy is trivalent, with its 4f electrons held in the core, so their levels are left out of the gap. The blank's layer has as many cations as this one. What HSE06 adds to the blank is taken from a blank with eight. No cell was tested for whether bonds still join the silica to the hafnia.", "check_against_measurements": "At this dose the method failed its check. With La, Al and Y, mean shifts from the blank were 0.37 V off, where predicting no shift gives 0.29, though the three came out in the measured order. From the stack with no layer, which wasn't the check's zero, they were 0.20 V off. The measured values were interpolated or scaled from other doses, and the other elements and quantities are unchecked at this one. Measured with Dy alone, in other stacks: about −0.25 V from a 1 nm cap, of which an unknown share reached the interface (Van Elshocht et al., Journal of Vacuum Science and Technology B 27, 209, 2009). No measured shift was compared for Zr.", "limits": "There is no silicon channel, gate metal or fixed charge, and the layer was put at the interface by hand. The potentials have no explicit long-range electrostatics. PET-MAD's energies favour large dipoles more than r²SCAN's do, so it probably exaggerates differences between layers. The slab's free faces can set its gap. The melt's height is fixed by an assumed volume for each oxide, which the added thickness mostly repeats.", "note": "This is one small glass. Its step scatters from glass to glass by 0.6 to 1.2 V, depending on the layer, so only the mean of many is a prediction. A state's shares are as our DFT code divides it among the atoms, and another division would give other shares.", "caution": "Some of these results are doubtful; see the notes after them.", "zero_of_the_shifts": "The blank only adds HfO₂ to HfO₂, which should shift nothing, yet its vacuum step lies 0.41 ± 0.05 V from that of the stack with no layer, for an unknown cause. So the zero of these shifts is unsure by about that much, and those from the blank were mostly more negative than the measured ones. This layer's mean shift is negative from the blank and positive from the stack with no layer, so the calculation doesn't show which way it moves a threshold.", "threshold_shift_of_all_cells_V": {"mean": -0.297, "standard_error": 0.068, "cells": 128, "mean_from_the_stack_with_no_layer": 0.113}, "r2SCAN": {"vacuum_step_hafnia_less_silica_eV": -0.965, "slab_gap_eV": 4.082, "highest_filled_state_shares": {"O": 0.93, "Si": 0.0, "Hf": 0.02, "Dy": 0.03, "Zr": 0.02}, "lowest_empty_state_shares": {"O": 0.39, "Si": 0.0, "Hf": 0.16, "Dy": 0.02, "Zr": 0.43}, "threshold_shift_V": -0.722, "largest_force_left_eV_per_angstrom": 0.085, "dopants": {"Dy": {"effective_coordination_number": 5.25, "oxygen_bond_angstrom": 2.259, "share_of_its_oxygens_on_Si": 0.32, "share_of_its_oxygens_on_Hf": 0.36}, "Zr": {"effective_coordination_number": 5.19, "oxygen_bond_angstrom": 2.082, "share_of_its_oxygens_on_Si": 0.25, "share_of_its_oxygens_on_Hf": 0.46}}, "Si_O_Si_bridges": 42, "oxygens_on_one_Si": 12, "O_O_bonds": 0}, "structure_from_the_learned_potentials": {"cell_angstrom": [10.5, 10.5, 31.0], "elements": "O O O O O Si O Si O O O O Si O Si O Si O Si O O O O Si O Si Si Si O Si O O O Si O Si Si O Si Si O O Si O O Si O Si O O O O O O O Si Si O O O O Si O O O O O O Si O O Si O Hf O O O O Hf Hf O O Hf O O Hf O O Hf O Hf O O O O O Hf O Hf O O O O O O O Hf O O O Hf Hf Hf O O Hf O Hf Hf O O O Hf Hf Hf O O O O O O Hf Hf Hf O O Hf O O O O O O Hf Dy O O Zr Zr Dy O O Dy O O O O Dy O Dy O Zr Dy O O O Zr O O Zr Zr O O O O O O", "tags": "000101110101011001100000000101101110000000101101110011000101111110111101122221211211221121212222121122221221211221121212221111222112111211111212111111111111111111111111111111111", "positions_angstrom": [[1.98, 3.914, 8.179], [7.871, 2.614, 8.296], [5.545, 5.747, 6.801], [4.305, 7.593, 9.897], [4.013, 0.08, 6.22], [1.119, 2.192, 13.941], [3.381, 4.76, 10.808], [5.709, 7.248, 14.874], [9.98, 6.447, 5.419], [6.93, 3.891, 13.129], [4.756, 4.007, 8.568], [6.943, 9.736, 13.134], [0.583, 4.335, 8.908], [6.435, 8.731, 10.802], [3.451, 8.224, 11.134], [0.914, 9.46, 9.158], [7.845, 2.907, 6.681], [0.655, 1.002, 14.91], [1.996, 0.012, 9.741], [8.814, 4.104, 6.16], [8.344, 1.584, 5.846], [6.611, 7.559, 8.478], [1.002, 4.284, 5.765], [5.262, 9.753, 6.836], [1.362, 9.98, 6.644], [8.335, 0.04, 6.368], [10.143, 5.045, 6.259], [10.305, 1.034, 11.549], [5.351, 8.254, 6.213], [0.846, 5.207, 14.236], [10.481, 2.562, 19.781], [2.798, 0.661, 8.472], [6.927, 6.883, 15.912], [6.065, 8.581, 12.413], [2.668, 2.319, 13.586], [9.176, 7.733, 6.057], [5.084, 4.227, 6.999], [10.095, 8.07, 7.354], [2.203, 3.553, 6.59], [0.196, 9.522, 7.709], [6.27, 3.27, 6.431], [4.989, 9.603, 8.424], [5.184, 10.237, 15.723], [9.394, 0.018, 7.623], [9.031, 1.297, 10.546], [4.791, 4.299, 10.175], [2.123, 1.965, 6.286], [2.046, 5.541, 11.321], [0.062, 2.242, 12.638], [6.036, 5.255, 10.721], [6.756, 10.362, 6.708], [8.835, 9.25, 5.439], [2.28, 7.145, 11.395], [4.418, 8.562, 12.385], [10.26, 2.956, 9.081], [2.582, 0.539, 6.873], [6.294, 7.138, 6.93], [2.943, 9.687, 10.717], [7.734, 7.048, 6.249], [1.652, 5.123, 12.829], [8.117, 3.664, 10.699], [6.759, 3.986, 11.53], [0.114, 7.701, 19.973], [5.102, 8.77, 15.057], [1.175, 1.036, 10.671], [10.331, 5.324, 7.861], [5.395, 3.037, 11.132], [0.865, 5.113, 10.296], [8.776, 2.614, 9.641], [0.584, 3.615, 14.684], [3.7, 4.014, 6.182], [5.622, 8.423, 9.42], [7.184, 2.336, 20.019], [1.832, 7.423, 24.054], [5.329, 0.74, 25.581], [0.081, 1.054, 23.755], [5.328, 3.547, 25.519], [1.757, 4.954, 21.628], [8.832, 2.173, 24.049], [5.352, 1.232, 20.146], [4.024, 3.636, 15.883], [1.829, 0.74, 25.576], [3.619, 3.865, 21.386], [5.334, 8.249, 18.263], [5.333, 8.8, 25.527], [5.332, 7.424, 24.058], [7.567, 5.07, 19.368], [1.86, 10.21, 21.684], [3.582, 10.089, 25.153], [1.813, 7.671, 21.911], [0.083, 10.091, 25.151], [7.065, 7.597, 20.045], [3.581, 1.055, 23.761], [8.832, 5.988, 25.579], [5.327, 5.987, 25.581], [7.085, 8.832, 23.576], [1.82, 1.131, 20.159], [0.081, 6.307, 23.759], [8.82, 1.031, 20.182], [5.27, 7.721, 21.887], [1.83, 5.987, 25.574], [3.581, 6.307, 23.759], [1.828, 3.548, 25.514], [7.081, 6.308, 23.766], [5.533, 5.007, 21.245], [3.575, 3.577, 23.564], [0.079, 4.836, 25.143], [5.312, 10.293, 21.692], [0.081, 8.828, 23.573], [3.502, 5.268, 19.949], [0.069, 3.813, 21.443], [3.577, 4.837, 25.145], [5.33, 2.173, 24.052], [8.926, 2.4, 21.887], [3.459, 7.804, 19.993], [7.083, 10.09, 25.157], [5.317, 2.504, 21.84], [1.83, 2.172, 24.045], [6.97, 9.002, 21.531], [1.834, 8.798, 25.522], [8.83, 3.549, 25.517], [0.076, 3.578, 23.56], [1.818, 6.425, 20.153], [5.131, 6.538, 19.776], [0.1, 9.063, 21.477], [6.939, 10.229, 19.821], [7.079, 3.581, 23.566], [7.081, 1.058, 23.767], [8.833, 8.8, 25.53], [1.016, 8.842, 17.111], [3.6, 2.481, 19.844], [7.079, 4.838, 25.15], [7.163, 3.842, 21.365], [3.606, 9.131, 21.518], [8.841, 7.672, 21.895], [8.836, 0.741, 25.578], [8.894, 6.527, 20.129], [1.81, 2.443, 21.813], [8.864, 4.993, 21.581], [8.753, 10.166, 21.642], [9.436, 2.447, 17.068], [3.59, 8.831, 23.571], [0.092, 5.175, 19.629], [8.832, 7.426, 24.059], [10.219, 7.291, 16.299], [5.332, 1.162, 14.968], [6.332, 7.238, 13.34], [7.394, 1.663, 16.907], [7.167, 8.934, 18.153], [3.562, 2.102, 17.382], [9.312, 9.16, 15.449], [9.843, 5.783, 14.246], [8.709, 3.815, 14.774], [4.471, 6.265, 15.185], [6.643, 10.154, 16.52], [7.119, 3.714, 16.328], [8.534, 7.366, 18.032], [4.68, 2.921, 13.978], [1.632, 5.98, 15.421], [0.079, 0.265, 16.869], [8.197, 1.522, 14.936], [8.657, 10.293, 14.005], [3.028, 8.894, 17.993], [1.728, 1.106, 18.105], [3.879, 10.416, 16.662], [1.992, 3.897, 17.504], [3.314, 5.429, 16.655], [3.572, 10.434, 19.772], [5.226, 5.579, 17.942], [0.091, 3.81, 17.967], [7.234, 5.454, 17.371], [0.097, 10.485, 19.95], [9.415, 5.132, 16.899], [2.376, 6.654, 18.022], [8.549, 0.326, 18.091], [5.641, 1.67, 18.08], [9.893, 10.254, 12.43]]}, "structure_after_r2SCAN": {"cell_angstrom": [10.5, 10.5, 31.0], "elements": "O O O O O Si O Si O O O O Si O Si O Si O Si O O O O Si O Si Si Si O Si O O O Si O Si Si O Si Si O O Si O O Si O Si O O O O O O O Si Si O O O O Si O O O O O O Si O O Si O Hf O O O O Hf Hf O O Hf O O Hf O O Hf O Hf O O O O O Hf O Hf O O O O O O O Hf O O O Hf Hf Hf O O Hf O Hf Hf O O O Hf Hf Hf O O O O O O Hf Hf Hf O O Hf O O O O O O Hf Dy O O Zr Zr Dy O O Dy O O O O Dy O Dy O Zr Dy O O O Zr O O Zr Zr O O O O O O", "tags": "000101110101011001100000000101101110000000101101110011000101111110111101122221211211221121212222121122221221211221121212221111222112111211111212111111111111111111111111111111111", "positions_angstrom": [[1.98, 3.914, 8.179], [7.871, 2.614, 8.296], [5.545, 5.747, 6.801], [4.305, 7.6, 9.882], [4.013, 0.08, 6.22], [0.989, 2.025, 13.779], [3.425, 4.807, 10.738], [5.745, 7.153, 14.657], [9.98, 6.447, 5.419], [6.944, 3.914, 13.06], [4.756, 4.007, 8.568], [7.047, 9.668, 13.061], [0.583, 4.335, 8.908], [6.481, 8.767, 10.722], [3.469, 8.232, 11.135], [0.914, 9.46, 9.158], [7.845, 2.907, 6.681], [0.435, 0.817, 14.682], [1.997, 0.012, 9.735], [8.814, 4.104, 6.16], [8.344, 1.584, 5.846], [6.611, 7.559, 8.478], [1.002, 4.284, 5.765], [5.262, 9.753, 6.836], [1.362, 9.98, 6.644], [8.335, 0.04, 6.368], [10.143, 5.045, 6.259], [10.256, 0.943, 11.413], [5.351, 8.254, 6.213], [0.876, 5.037, 14.064], [10.578, 2.453, 19.424], [2.798, 0.661, 8.472], [6.956, 6.899, 15.731], [6.14, 8.57, 12.318], [2.516, 2.05, 13.358], [9.176, 7.733, 6.057], [5.084, 4.227, 6.999], [10.095, 8.07, 7.354], [2.203, 3.553, 6.59], [0.196, 9.522, 7.709], [6.27, 3.27, 6.431], [4.989, 9.603, 8.424], [5.187, 10.162, 15.344], [9.394, 0.018, 7.623], [8.989, 1.204, 10.415], [4.825, 4.329, 10.144], [2.123, 1.965, 6.286], [2.086, 5.537, 11.275], [-0.13, 2.157, 12.531], [6.099, 5.259, 10.631], [6.756, 10.362, 6.708], [8.835, 9.25, 5.439], [2.32, 7.133, 11.45], [4.492, 8.607, 12.318], [10.26, 2.956, 9.081], [2.582, 0.539, 6.873], [6.294, 7.138, 6.93], [2.925, 9.686, 10.726], [7.734, 7.048, 6.249], [1.766, 4.916, 12.72], [8.149, 3.618, 10.691], [6.792, 4.007, 11.478], [0.174, 7.604, 19.575], [5.066, 8.628, 14.857], [1.163, 1.069, 10.609], [10.331, 5.324, 7.861], [5.393, 3.068, 11.118], [0.884, 5.155, 10.262], [8.782, 2.584, 9.615], [0.589, 3.457, 14.567], [3.7, 4.014, 6.182], [5.621, 8.429, 9.398], [7.268, 2.208, 19.566], [1.889, 7.341, 23.636], [5.386, 0.658, 25.163], [0.138, 0.972, 23.337], [5.385, 3.465, 25.101], [1.816, 4.867, 21.236], [8.889, 2.091, 23.63], [5.41, 1.111, 19.756], [4.009, 3.498, 15.493], [1.886, 0.658, 25.158], [3.694, 3.771, 20.987], [5.366, 8.124, 17.881], [5.39, 8.718, 25.109], [5.389, 7.342, 23.64], [7.685, 4.896, 19.025], [1.902, 10.133, 21.283], [3.639, 10.007, 24.735], [1.86, 7.593, 21.509], [0.14, 10.009, 24.733], [7.124, 7.456, 19.63], [3.638, 0.973, 23.343], [8.889, 5.906, 25.16], [5.384, 5.905, 25.163], [7.142, 8.75, 23.158], [1.883, 1.057, 19.786], [0.138, 6.225, 23.341], [8.9, 0.941, 19.786], [5.314, 7.623, 21.45], [1.887, 5.905, 25.156], [3.638, 6.225, 23.34], [1.885, 3.466, 25.096], [7.138, 6.226, 23.348], [5.611, 4.905, 20.839], [3.632, 3.495, 23.146], [0.136, 4.754, 24.725], [5.368, 10.201, 21.336], [0.138, 8.746, 23.155], [3.568, 5.193, 19.592], [0.137, 3.736, 21.055], [3.634, 4.755, 24.727], [5.387, 2.091, 23.634], [8.976, 2.308, 21.471], [3.486, 7.74, 19.612], [7.14, 10.008, 24.739], [5.401, 2.413, 21.417], [1.887, 2.09, 23.627], [7.02, 8.897, 21.098], [1.891, 8.716, 25.104], [8.887, 3.467, 25.099], [0.133, 3.496, 23.142], [1.874, 6.334, 19.762], [5.153, 6.483, 19.427], [0.159, 8.969, 21.061], [6.899, 10.072, 19.395], [7.136, 3.499, 23.148], [7.138, 0.976, 23.349], [8.89, 8.718, 25.112], [1.113, 8.687, 16.752], [3.642, 2.387, 19.461], [7.136, 4.756, 24.732], [7.242, 3.739, 20.926], [3.658, 9.067, 21.121], [8.896, 7.596, 21.482], [8.893, 0.659, 25.16], [8.967, 6.424, 19.756], [1.875, 2.358, 21.431], [8.935, 4.906, 21.22], [8.797, 10.072, 21.207], [9.447, 2.289, 16.907], [3.647, 8.749, 23.153], [0.149, 5.075, 19.236], [8.889, 7.344, 23.641], [10.268, 7.158, 15.998], [5.248, 0.952, 14.391], [6.394, 7.165, 13.138], [7.444, 1.582, 16.682], [7.214, 8.765, 17.69], [3.596, 2.016, 17.047], [9.286, 9.034, 15.315], [9.896, 5.639, 13.947], [8.694, 3.702, 14.508], [4.549, 6.112, 14.887], [6.63, 10.13, 16.165], [7.158, 3.607, 16.09], [8.643, 7.208, 17.696], [4.536, 2.729, 13.581], [1.652, 5.845, 15.216], [0.094, 0.067, 16.729], [8.167, 1.473, 14.721], [8.783, 10.246, 13.878], [3.116, 8.816, 17.607], [1.791, 0.998, 17.74], [3.903, 10.391, 16.301], [2.081, 3.798, 17.238], [3.404, 5.3, 16.371], [3.642, 10.351, 19.383], [5.295, 5.435, 17.626], [0.154, 3.706, 17.605], [7.293, 5.336, 17.08], [0.164, 10.374, 19.507], [9.446, 4.977, 16.533], [2.476, 6.556, 17.684], [8.567, 0.107, 17.765], [5.647, 1.593, 17.723], [9.946, 10.106, 12.23]]}, "notes_on_the_results": {"known_limit": "Where our DFT code holds a lanthanide's 4f shell in the core, it uses pslibrary's PAW files with an added f projector. That projector was set by agreement with VASP, so a repeat in VASP isn't wholly independent. "}, "run_times": ["melt and quench of 2 cells with the learned potential PET-MAD, 64 runs (177 atoms): 2,281 to 5,021 s each on 4 vCPUs (AMD EPYC, Intel Xeon).", "r²SCAN relaxation in our DFT code, 128 runs (177 atoms): 111 to 1,542 s each on 16 vCPUs (AMD EPYC, Intel Xeon).", "HSE06 single point in our DFT code, 4 runs (177 atoms): 526 to 774 s each on 16 vCPUs (AMD EPYC)."]}